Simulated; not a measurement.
{"formula": "Cu4AgSn", "space_group": "F-43m", "property": "relaxed structure and formation energy", "method": {"name": "r²SCAN", "program": "dft", "known_error": "On alloys and other crystals with few anions or none in our tests, it missed measured formation enthalpies by 0.05 eV per atom and volumes by 1.5% on average. Its competing phases and elements may have used any of our builds. Put on one zero, their energies agreed within 0.13 meV per atom in nine of ten, but about one magnetic run in fifty ended in another state."}, "notes": ["A learned potential took the relaxation's first steps, and DFT finished it. No distortion of lower symmetry was looked for, except any that an order of spins or orbitals brings, so the crystal may be unstable against one.", "The values with spin–orbit coupling rest on a further run, with no atom moved. All the others leave it out.", "The hull is built from a list of measured and predicted phases of these elements, in the same method. Most of those were relaxed by a learned potential and then loosely by DFT, which in a few left the potential's cell as it was.", "In our tests the cohesive energies of 22 transition metals missed by 0.4 eV per atom on average, and a compound carries its elements' errors in proportion.", "The states at the Fermi level are averaged over about 0.1 eV.", "The formation energy is relative to fcc Cu, fcc Ag and grey Sn.", "Our list of phases has no other structure of this formula, so none was compared.", "r²SCAN puts grey tin, the reference for Sn, about 0.1 eV per atom too far below white tin, the metal (against the real difference in Mehl et al., arXiv:2010.07168). So a metal's formation energy can be about 0.1 eV too high for each Sn atom, as our fit to measured intermetallics also finds, with a wide scatter. That changes its energy above the hull only where elemental Sn is a competing phase."], "structure": {"cell": {"a": 6.981}, "sites": [["Cu", "16e", 0.6253, 0.6253, 0.6253], ["Ag", "4a", 0, 0, 0], ["Sn", "4c", 0.25, 0.25, 0.25]], "relaxed_in": "r²SCAN", "before_relaxation": {"source": "a calculated one from the Alexandria database", "space_group": "F-43m", "cell": {"a": 7.081}, "sites": [["Cu", "16e", 0.6252, 0.6252, 0.6252], ["Ag", "4a", 0, 0, 0], ["Sn", "4c", 0.25, 0.25, 0.25]]}}, "values": {"formation_energy_eV_per_atom": 0.051, "energy_above_hull_meV_per_atom": 51, "cohesive_energy_eV_per_atom": 3.57, "band_gap_eV": 0.0, "states_at_fermi_level_per_eV_per_atom": 0.39, "unenhanced_sommerfeld_coefficient_mJ_per_K2_per_mol_of_atoms": 0.91, "density_g_per_cm3": 9.38, "volume_Å3_per_atom": 14.18, "magnetic_order": "none", "formation_energy_with_spin_orbit_eV_per_atom": 0.053, "band_gap_with_spin_orbit_eV": 0.0, "states_at_fermi_level_with_spin_orbit_per_eV_per_atom": 0.38, "dimensions_of_bonding": 3, "is_polar": false, "nearest_neighbours_Å": {"Cu–Cu": 2.46, "Cu–Ag": 2.89, "Cu–Sn": 2.9}, "neighbours": {"Cu": "6 Cu (3 at 2.46 and 3 at 2.47 Å), 3 Ag at 2.89 Å and 3 Sn at 2.90 Å [icosahedron]", "Ag": "12 Cu at 2.89 Å and 4 Sn at 3.02 Å", "Sn": "12 Cu at 2.90 Å and 4 Ag at 3.02 Å"}, "lowest_mixture_of_other_formulas": [{"formula": "Cu", "share_of_atoms": 0.667}, {"formula": "Ag", "share_of_atoms": 0.167}, {"formula": "Sn", "share_of_atoms": 0.167}], "energy_above_that_mixture_meV_per_atom": 51}, "notes_on_the_results": {"notes": ["The relaxed crystal is itself among the listed phases, one from Alexandria.", "No lower state came from starting with parallel spins."]}, "run_times": {"relaxation_and_ground_state": ["The learned potential PET-MAD, first guess at the structure, which DFT may not use (6 atoms): 16 s on 4 vCPUs (AMD EPYC).", "r²SCAN single point, 5 runs (6 atoms): from 5 s (7×7×7 k-mesh, light settings) to 10 s (1,024 k-points) on 4 vCPUs (AMD EPYC), summing to 39 s.", "r²SCAN relaxation (6 atoms, 432 k-points, 4 steps): 11 s on 4 vCPUs (AMD EPYC).", "r²SCAN single point with band energies (6 atoms, 8×8×8 k-mesh, bands at 96 k-points): 12 s on 4 vCPUs (AMD EPYC).", "r²SCAN single point with density of states (6 atoms, 6×6×6 k-mesh, 12×12×12 k-mesh for the density of states): 13 s on 4 vCPUs (AMD EPYC).", "r²SCAN+SOC single point with density of states (6 atoms, 6×6×6 k-mesh, 12×12×12 k-mesh for the density of states): 11 s on 16 vCPUs (AMD EPYC).", "Together these used 9.0 vCPU-minutes."]}}